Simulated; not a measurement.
{"material": "AlN with Yb on 25% of the cation sites, stress-free", "series": ["AlN with 12 X on cation sites, in a cell of 48 formula units, stress-free: the element X changes", "AlN with n Yb on cation sites, in a cell of 48 formula units, stress-free: the number n changes"], "method": "Plane-wave PAW DFT in our DFT code, with static nuclei, in a neutral periodic cell of 48 formula units, Al36Yb12N48. Structures were searched with the learned potential PET-MAD, which also proposed the steps, and relaxed on r²SCAN+rVV10's forces at the k-point (¼, ¼, ¼). Values in r²SCAN, PBEsol and LDA are each relaxed again in that functional, on its own lattice, and HSE06's are single points on the r²SCAN+rVV10 structures. Energies, gaps and charges are taken on four k-points that include Γ, after a search for lower electronic states, which also tries spin in the main method, and in the others if the gap is narrow. A gap is between the last filled and the first empty level there, a defect's included. The smooth cutoff is centred at 570 eV, or 510 eV in HSE06. The cell's size and c/a are free, and it keeps its hexagonal shape. The cations are in one fixed quasi-random arrangement. The 4f shell of Yb is held in the core. Coordinations are Hoppe's effective ones, with their weighted bond lengths. The dopants' and vacancies' sites aren't searched again in the reversed state, so it can differ in energy. Uniform reversal is a climbing elastic band on which the columns of atoms along c are held in step. The atoms are otherwise free. A barrier is its top over the starting state. That top wasn't tested for a second unstable direction, so a lower way may lie beside it. The polarisation is half the charge that a reversal moves along c, by Berry phases. Those phases, and the images' and the reversed state's energies, are at (¼, ¼, ¼). The steepest slope is the field along c at which the band's own path would run downhill throughout. Nothing is relaxed in a field, so it only estimates the intrinsic coercive field. Real films switch by nuclei and moving walls, at lower fields. The free path holds no atoms, and its barrier depends on the cell's size. It was searched with PET-MAD, on which its way between the saddles rests. The other methods have only the saddle that is highest in the main one.", "known_errors": ["The checks against measurements give mean differences, for r²SCAN+rVV10 unless another method is named. Our marks were set beforehand. A value's is in brackets, and changes between compositions or stresses have to be within 50% of their size, with 80% going the right way.", "The polarisation, against the remanent one of AlScN, AlBN, AlYN, AlGdN, GaScN and ZnMgO films: 7% off on 15 values (mark 10%); the changes are 37% off; 6 of 6 go the right way. This met our marks.", "The steepest slope of a uniform reversal's energy against its polarisation, in stress-free cells, against alloy films' coercive fields: 4.0 times as large on 9 values (mark 50%). This missed our marks. In clamped AlScN it's 6 times. Films switch by nuclei and moving walls.", "That slope's relative changes, against those of coercive fields: the changes are 39% off; 12 of 14 go the right way. This met our marks.", "Barriers have no measured values. Other dopants weren't checked, nor the effects of vacancies.", "VASP's r²SCAN+rVV10 differs by 1% on 6 barriers (of 228 meV per formula unit on average).", "In undoped crystals, on 24 barriers (of 409 meV per formula unit on average), the differences from the RPA are 3% for r²SCAN+rVV10, 4% for r²SCAN, 8% for PBEsol, 4% for LDA and 2% for HSE06.", "The free path is searched twice, the second time harder, and the lower sound one is kept. ", "Our DFT code warns that the Berry phases' mesh is coarse, but 2×2×4 k-points changed 7 polarisations by 0.2% at most.", "Another quasi-random arrangement of the dopants changed 12 uniform barriers by 4% on average, and 19 meV per formula unit at most."], "starting_state": {"r²SCAN+rVV10": {"a_A": 3.267, "c_A": 5.084, "c_over_a": 1.556, "mean_u": 0.3901, "least_and_most_buckling_of_a_column_A": [0.23, 0.69], "volume_per_cation_site_A3": 23.49, "by_element": {"Al": {"coordination": 4.0, "bond_A": 1.91, "bader_charge_e": 2.49}, "Yb": {"coordination": 4.0, "bond_A": 2.181, "bader_charge_e": 1.91}, "N": {"coordination": 3.6, "bond_A": 1.941, "bader_charge_e": -2.35}}}, "gap_eV": {"r²SCAN+rVV10": 3.7, "HSE06": 4.42}}, "uniform_reversal": {"by the layered hexagonal structure": {"motion": "Each buckled layer flattens, and buckles the other way.", "barrier_meV_per_formula_unit": {"r²SCAN+rVV10": 203.9, "r²SCAN": 213.3, "PBEsol": 164.4, "LDA": 162.1, "HSE06": 205.1}, "polarisation_uC_per_cm2": {"r²SCAN+rVV10": 113.9, "r²SCAN": 114.0, "PBEsol": 113.0, "LDA": 114.4}, "steepest_slope_as_a_field_there_and_back_MV_per_cm": {"r²SCAN+rVV10": [24.6, 22.7], "r²SCAN": [25.6, 23.7], "PBEsol": [20.4, 18.7], "LDA": [20.6, 19.0]}, "reversed_state's_energy_meV_per_formula_unit": {"r²SCAN+rVV10": 8.6, "r²SCAN": 8.6, "PBEsol": 7.8, "LDA": 7.9}, "r²SCAN+rVV10": {"anions'_mean_travel_against_the_cations_A": 1.115, "effective_charge_of_an_anion_over_that_travel_e": -3.0, "images": {"charge_switched_uC_per_cm2": [0.0, 7.0, 16.5, 29.7, 49.0, 76.3, 112.2, 148.6, 176.7, 196.7, 210.5, 220.5, 227.8], "energy_meV_per_formula_unit": [0.0, 10.9, 42.1, 89.2, 143.4, 187.5, 203.3, 188.4, 146.9, 95.0, 49.6, 19.2, 8.6], "largest_force_left_eV_per_A": 0.03}}, "top": {"r²SCAN+rVV10": {"a_A": 3.438, "c_A": 4.406, "c_over_a": 1.282, "mean_u": 0.4984, "least_and_most_buckling_of_a_column_A": [-0.01, 0.02], "volume_per_cation_site_A3": 22.55, "by_element": {"Al": {"coordination": 4.2, "bond_A": 1.965, "bader_charge_e": 2.5}, "Yb": {"coordination": 4.8, "bond_A": 2.199, "bader_charge_e": 1.91}, "N": {"coordination": 4.1, "bond_A": 2.004, "bader_charge_e": -2.35}}}, "gap_eV": {"r²SCAN+rVV10": 2.27, "HSE06": 2.98}}}}, "lowest_free_path_found": {"search": "PET-MAD relaxed 10 paths, towards 1 reversed state. The one that was kept, by its r²SCAN+rVV10 top, began as the route by the layered hexagonal structure, taken by single columns. It has 16 high summits in PET-MAD, of which r²SCAN+rVV10 refined 1.", "barrier_meV_per_formula_unit": {"r²SCAN+rVV10": 69.6, "r²SCAN": 65.4, "PBEsol": 67.7, "LDA": 71.3, "HSE06": 63.1}, "r²SCAN+rVV10": {"barrier_eV_per_cell": 3.34, "barrier_over_the_lowest_uniform_one": 0.34, "columns_at_the_top": {"under a fifth of the way": 13, "on their way": 1, "over four fifths of the way": 10}}, "top": {"r²SCAN+rVV10": {"a_A": 3.276, "c_A": 5.152, "c_over_a": 1.573, "mean_u": 0.4842, "least_and_most_buckling_of_a_column_A": [-0.68, 0.73], "volume_per_cation_site_A3": 23.94, "by_element": {"Al": {"coordination": 3.9, "bond_A": 1.904, "bader_charge_e": 2.49}, "Yb": {"coordination": 4.1, "bond_A": 2.189, "bader_charge_e": 1.93}, "N": {"coordination": 3.6, "bond_A": 1.935, "bader_charge_e": -2.35}}}, "gap_eV": {"r²SCAN+rVV10": 3.45, "HSE06": 4.13}}}, "changes": {"from": "AlN, stress-free", "the barrier to uniform reversal by the layered hexagonal structure, in meV per formula unit": {"r²SCAN+rVV10": -22.3, "r²SCAN": -21.5, "PBEsol": -30.1, "LDA": -32.0, "HSE06": -18.5, "methods_agree_on_the_sign": "yes"}, "the barrier on the lowest free path found, in meV per formula unit": {"r²SCAN+rVV10": -25.4, "r²SCAN": -26.0, "PBEsol": -24.8, "LDA": -24.7, "HSE06": -28.9, "methods_agree_on_the_sign": "yes"}, "the polarisation that reverses by the layered hexagonal structure, in μC/cm²": {"r²SCAN+rVV10": -21.1, "r²SCAN": -20.7, "PBEsol": -20.8, "LDA": -21.6, "methods_agree_on_the_sign": "yes"}}, "r²SCAN+rVV10_structure_at_the_top_by_the_layered_hexagonal_structure": {"cell_A": [[10.313, 0.0, 0.0], [0.0, 11.909, 0.0], [0.0, 0.0, 8.812]], "fractional_positions": {"Al": "0.9942 0.0064 0.9707; 0.1489 0.2538 0.9816; 0.9944 0.1622 0.2270; 0.1588 0.4151 0.2118; 0.9943 0.0041 0.4753; 0.1488 0.2542 0.4638; 0.9920 0.1681 0.7184; 0.1498 0.4148 0.7327; 0.9954 0.5013 0.9646; 0.9993 0.6696 0.2364; 0.1522 0.9214 0.2306; 0.9961 0.5005 0.4805; 0.1541 0.7555 0.4743; 0.9911 0.6658 0.7103; 0.1531 0.9197 0.7165; 0.3234 0.1772 0.2261; 0.5049 0.4123 0.2263; 0.5092 0.2476 0.4673; 0.3322 0.4919 0.9747; 0.5089 0.7440 0.9631; 0.5068 0.9198 0.2304; 0.5100 0.7523 0.4822; 0.5095 0.9126 0.7162; 0.8389 0.2493 0.9644; 0.6749 0.1592 0.2387; 0.6752 0.9961 0.4755; 0.8349 0.2471 0.4804; 0.6762 0.1613 0.7087; 0.8395 0.4165 0.7206; 0.6752 0.5050 0.9666; 0.8376 0.7496 0.9643; 0.8436 0.9172 0.2361; 0.6769 0.5006 0.4774; 0.8381 0.7530 0.4799; 0.6800 0.6709 0.7184; 0.8408 0.9160 0.7101", "Yb": "0.1500 0.7516 0.9731; 0.3303 0.9991 0.9766; 0.5089 0.2502 0.9835; 0.3331 0.9991 0.4711; 0.3201 0.1758 0.7201; 0.5121 0.4175 0.7214; 0.3333 0.6674 0.2230; 0.3242 0.4866 0.4687; 0.3304 0.6700 0.7217; 0.6790 0.9926 0.9719; 0.8401 0.4109 0.2229; 0.6744 0.6718 0.2240", "N": "0.9965 0.0048 0.2275; 0.1502 0.2514 0.2210; 0.9964 0.1643 0.4736; 0.1395 0.4087 0.4679; 0.9963 0.0062 0.7171; 0.1363 0.2602 0.7241; 0.9937 0.1668 0.9708; 0.1555 0.4177 0.9756; 0.0152 0.5138 0.2221; 0.1496 0.7613 0.2342; 0.9969 0.6632 0.4782; 0.1452 0.9150 0.4704; 0.9981 0.5036 0.7210; 0.1428 0.7599 0.7109; 0.9773 0.6551 0.9668; 0.1451 0.9284 0.9743; 0.3337 0.0030 0.2246; 0.5065 0.2432 0.2373; 0.3242 0.1905 0.4590; 0.5219 0.4104 0.4633; 0.3294 0.9847 0.7202; 0.5180 0.2369 0.7100; 0.3117 0.1836 0.9862; 0.5084 0.4315 0.9797; 0.3318 0.4750 0.2112; 0.5027 0.7671 0.2281; 0.3314 0.6793 0.4739; 0.5195 0.9112 0.4788; 0.3141 0.4839 0.7329; 0.5210 0.7528 0.7150; 0.3477 0.6577 0.9721; 0.5032 0.8977 0.9660; 0.6730 0.9961 0.2364; 0.8340 0.2318 0.2311; 0.6722 0.1609 0.4725; 0.8357 0.4156 0.4840; 0.6757 0.9976 0.7098; 0.8323 0.2496 0.7118; 0.6901 0.1699 0.9720; 0.8375 0.4124 0.9588; 0.6578 0.4932 0.2191; 0.8539 0.7614 0.2323; 0.6737 0.6652 0.4825; 0.8381 0.9171 0.4755; 0.6911 0.5116 0.7237; 0.8371 0.7549 0.7105; 0.6750 0.6696 0.9599; 0.8568 0.9042 0.9688"}}, "run_times": ["one route's r²SCAN+rVV10 relaxations and elastic bands in our DFT code, with starts and steps from PET-MAD (96 atoms): 1,924 s on 8 vCPUs (Intel Xeon).", "a search for paths with PET-MAD, and its r²SCAN+rVV10 saddles in our DFT code, 2 runs (96 atoms): 5,810 to 12,884 s each on 8 vCPUs (Intel Xeon).", "r²SCAN+rVV10 single points in our DFT code, with a search for lower electronic states and Bader charges (96 atoms): 550 s on 8 vCPUs (Intel Xeon).", "the phases, bands and saddle relaxed again in r²SCAN, in our DFT code, with steps from PET-MAD (96 atoms): 1,447 s on 8 vCPUs (Intel Xeon).", "r²SCAN single points in our DFT code, with a search for lower electronic states (96 atoms): 294 s on 8 vCPUs (AMD EPYC 9755).", "the phases, bands and saddle relaxed again in PBEsol, in our DFT code, with steps from PET-MAD (96 atoms): 329 s on 8 vCPUs (Intel Xeon).", "PBEsol single points in our DFT code, with a search for lower electronic states (96 atoms): 182 s on 8 vCPUs (Intel Xeon).", "the phases, bands and saddle relaxed again in LDA, in our DFT code, with steps from PET-MAD (96 atoms): 426 s on 8 vCPUs (Intel Xeon).", "LDA single points in our DFT code, with a search for lower electronic states (96 atoms): 520 s on 8 vCPUs (Intel Xeon).", "HSE06 single points in our DFT code, with a search for lower electronic states (96 atoms): 828 s on 16 vCPUs (Intel Xeon).", "r²SCAN+rVV10 single points in our DFT code, with a search for lower electronic states and Berry phases (96 atoms): 487 s on 8 vCPUs (Intel Xeon).", "r²SCAN single points in our DFT code, with a search for lower electronic states and Berry phases (96 atoms): 355 s on 8 vCPUs (Intel Xeon).", "PBEsol single points in our DFT code, with a search for lower electronic states and Berry phases (96 atoms): 468 s on 8 vCPUs (Intel Xeon).", "LDA single points in our DFT code, with a search for lower electronic states and Berry phases (96 atoms): 275 s on 8 vCPUs (Intel Xeon)."]}